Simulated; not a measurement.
{"formula": "NaCaLaF6", "space_group": "P3", "property": "refractive index and optical absorption", "method": {"name": "r²SCAN by independent particles, moved to HSE06's gap, without excitons, local fields, phonons or spin–orbit coupling", "program": "dft", "known_error": "In our tests on 54 crystals with direct gaps over 1.2 eV, it missed the refractive index measured below the gap by 3% on average, while Abbe numbers were about a quarter too high, and absorption near the edge was often only half the measured."}, "notes": ["r²SCAN misplaces the f levels of La, so the transitions from or to them are unreliable.", "The onsets rest on HSE06's gap, which is too narrow in such halides, and leave out excitons, which lower a real edge and so take back part of that error. In our tests on five, that gap lay from 1.5 eV under the measured edge of absorption to 0.3 above it.", "The remaining notes are on the crystal's structure and ground state.", "The gap of a halide in r²SCAN is typically 25 to 35% too narrow, by our tests."], "caution": "Some of these results are doubtful; see the notes after them.", "values": {"refractive_index_at_long_wavelengths": 1.5, "electronic_permittivity": 2.24, "refractive_index_at_589_nm": 1.5, "refractive_index_at_589_nm_by_polarisation": {"across c": 1.5, "along c": 1.51}, "birefringence_at_long_wavelengths": 0.006, "birefringence_at_589_nm": 0.006, "abbe_number": 100, "onset_of_direct_absorption_at_1_per_μm_eV": 9.74, "onset_above_band_gap_eV": 0.09, "onset_of_direct_absorption_at_10_per_μm_eV": 9.89, "direct_absorption_at_589_nm_per_μm": 0, "efficiency_of_an_ideal_solar_cell_0.5_μm_thick_by_direct_absorption_percent": 0.0}, "structure": {"cell": {"a": 6.055, "c": 3.758}, "sites": [["Na", "1a", 0, 0, 0], ["Ca", "1b", "1/3", "2/3", 0.2364], ["La", "1c", "2/3", "1/3", 0.7195], ["F", "3d", 0.0871, 0.7022, 0.7325], ["F", "3d", 0.3886, 0.0794, 0.2222]], "relaxed_in": "r²SCAN", "starting_structure": "a calculated one from the Materials Project"}, "ground_state": {"method": "r²SCAN", "program": "dft", "energy_above_hull_meV_per_atom": 1, "magnetic_order": "none"}, "notes_on_the_results": {"notes": ["Every transition is moved up by 2.21 eV, which makes the least direct gap 9.67 eV, as in HSE06. The band gap in HSE06 is 9.65 eV, and without phonons nothing is absorbed between the two.", "The transition across r²SCAN's least direct gap, at L, is forbidden or nearly so: its Kane energy 2|p|²/m is under 0.01 eV. No transition at that point up to 3.0 eV higher has a mean Kane energy of 1 eV.", "The polarisations' onsets lie close together: their spread, from where one reaches 1 per μm to where all do, is 0.04 eV.", "Up to 17 eV, the mean ε₂, smoothed by 0.1 eV, has peaks of 0.87 at 10.1 eV and 4.3 at 13.3 eV.", "Spin–orbit coupling, which is left out, narrows the band gap by 0.05 eV, and may move the onsets by as much."]}, "run_times": {"this_property": ["HSE06 single point with band energies (9 atoms, 36 k-points, bands at 5 k-points): 14 s on 16 vCPUs (Intel Xeon).", "r²SCAN single point with independent-particle optics (9 atoms, 162 k-points, 84 bands, k·p interpolation between the k-points): 42 s on 4 vCPUs (Intel Xeon).", "r²SCAN single point with independent-particle optics (9 atoms, 162 k-points, 1 k-point for the optics, 38 empty bands): 12 s on 4 vCPUs (AMD EPYC).", "Together these used 7.3 vCPU-minutes."]}}